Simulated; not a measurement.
{"formula": "CsMgScSe3", "space_group": "P2_1/m", "property": "spin–orbit splittings at the band edges", "method": {"name": "r²SCAN with spin–orbit coupling", "program": "dft", "known_error": "In our tests on 11 semiconductors with no atom heavier than tellurium, r²SCAN's split-off energies were typically 5% under the measured ones (in Carrier and Wei, arXiv:cond-mat/0403409), while its gaps are usually too narrow, and its spin splittings have had only one test against measurement (Sakano et al., arXiv:1205.3005)."}, "notes": ["The bands, and so the gap, were made self-consistent with spin–orbit coupling, with no atom moved.", "The crystal has an inversion, which with time reversal keeps every level twofold, so no band's spins are split.", "The remaining notes are on the crystal's structure and ground state.", "The gap in r²SCAN+rVV10 is typically 20 to 30% too narrow, by our tests."], "caution": "Some of these results are doubtful; see the notes after them.", "values": {"r²SCAN_gap_without_the_coupling_eV": 2.17, "r²SCAN_gap_with_the_coupling_eV": 2.11, "valence_top_at": "Γ", "conduction_bottom_at": "Γ", "valence_spin_splitting_meV": 0, "valence_spin_splitting_coefficient_α_eV_Å": 0, "conduction_spin_splitting_meV": 0, "conduction_spin_splitting_coefficient_α_eV_Å": 0}, "structure": {"cell": {"a": 9.248, "b": 4.095, "c": 10.254, "beta": 112.41}, "sites": [["Cs", "2e", 0.2301, 0.25, 0.251], ["Mg", "2e", 0.0862, 0.25, 0.6175], ["Sc", "2e", 0.6667, 0.25, 0.1241], ["Se", "2e", 0.1305, 0.25, 0.8731], ["Se", "2e", 0.5162, 0.25, 0.8507], ["Se", "2e", 0.7908, 0.25, 0.4442]], "relaxed_in": "r²SCAN+rVV10", "starting_structure": "a calculated one from the Open Quantum Materials Database"}, "ground_state": {"method": "r²SCAN+rVV10", "program": "dft", "energy_above_hull_meV_per_atom": 40, "magnetic_order": "none"}, "notes_on_the_results": {"notes": ["Without the coupling, the valence edge at Γ has three levels within 366 meV. With it, the second pair of levels there lies 242 meV lower than the first, and the third 536 meV lower. The closest fit to one threefold level has a split-off energy of 331 meV. That doesn't count as a value, since levels so far apart may be unrelated, and fit by chance.", "Without the coupling, the conduction edge isn't a threefold level that lies clear of the other bands, so it gets no split-off energy."]}, "run_times": {"this_property": ["r²SCAN single point, 2 runs (12 atoms): 12 s (32 k-points) and 34 s (120 k-points) on 4 vCPUs (Intel Xeon).", "r²SCAN single point with band energies (12 atoms, 32 k-points, bands at 68 k-points): 15 s on 16 vCPUs (Intel Xeon).", "r²SCAN single point with band energies, 3 runs (12 atoms, 32 k-points): from 17 s (bands at 10 k-points) to 29 s (bands at 23 k-points) on 4 vCPUs (Intel Xeon), summing to 65 s.", "r²SCAN+SOC single point with band energies (12 atoms, 32 k-points, with a search for the band edges over many further k-points): 21 s on 16 vCPUs (Intel Xeon).", "Together these used 17 vCPU-minutes."]}}